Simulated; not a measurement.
{"formula": "Fe0.75Al0.25F3", "space_group": "R-3c", "property": "random alloy", "of": {"alloy": "Fe1-xAlxF3", "x": 0.25}, "method": {"name": "r²SCAN+U (U = 2.5 eV on Fe) on a special quasirandom cell of 64 atoms, at 0 K and without the entropy of mixing; the gap is HSE06's without spin–orbit coupling, from that cell's highest filled level to its lowest empty one", "program": "The DFT code, and icet 4.0 for the arrangement", "known_error": "In our tests on 44 magnetic insulators of 3d metals, HSE06 missed the measured gap, mostly an edge of absorption, by 0.7 eV on average, and was usually too wide."}, "notes": ["The gap is that of one small arrangement, whose outermost levels may lie on a few atoms, so it can differ in a larger cell.", "r²SCAN+U can choose the wrong magnetic order for an end member, or give one to a crystal that really has none.", "The cell holds only 4 Al atoms, so it is a rough stand-in for a random alloy.", "The distances are means over each shared site's 6 nearest atoms.", "The formation energy is relative to fcc Al, Fe's fitted energy and F₂'s fitted energy."], "values": {"band_gap_eV": 5.44, "mixing_energy_meV_per_atom": 9.4, "interaction_parameter_eV_per_shared_site": 0.2, "formation_energy_eV_per_atom": -2.94, "net_spin_moment_μB_per_atom": 0.0, "mean_sizes_of_spin_moments_in_atomic_spheres_μB": {"Fe": 4.08}, "density_g_per_cm3": 3.59, "volume_Å3_per_atom": 12.2, "volume_above_vegards_law_percent": -0.6, "mean_nearest_neighbour_distances_Å": {"Fe–F": 1.93, "Al–F": 1.82}}, "structure": {"cell": {"a": 5.062, "c": 13.196}, "sites": [[{"Fe": 0.75, "Al": 0.25}, "6b", 0, 0, 0], ["F", "18e", 0.398, 0, 0.25]], "relaxed_in": "r²SCAN+U", "starting_structure": "one between the relaxed FeF3 and AlF3, both begun in the structure of FeF3, which is a measured one from the Crystallography Open Database"}, "ground_state": {"method": "r²SCAN+U", "program": "dft", "energy_above_hull_meV_per_atom": 9}, "notes_on_the_results": {"notes": ["The cell's spins were started in the antiferromagnetic order that was found for FeF3. No other start was tried, so a lower state may exist, and a real alloy's spins may be disordered. The mixing energy is taken from each end member's own lowest state, which for AlF3 has no moments.", "The structure is the supercell's average, in FeF3's symmetry, and the atoms lie up to 0.17 Å from its sites. A learned potential took the relaxation's first steps, and DFT finished it."]}, "run_times": {"this_property": ["r²SCAN+U single point, 13 runs: from 4 s (8 atoms, 108 k-points, light settings) to 14 s (8 atoms, 432 k-points, spin-polarised) on 4 vCPUs (AMD EPYC), summing to 93 s.", "r²SCAN+U relaxation, 2 runs (8 atoms, 108 k-points, spin-polarised): 13 s (8 steps) and 15 s (7 steps) on 4 vCPUs (AMD EPYC).", "r²SCAN+U single point with band energies (8 atoms, 432 k-points, bands at 92 k-points, spin-polarised): 8 s on 16 vCPUs (AMD EPYC).", "r²SCAN+U single point with band energies (8 atoms, 432 k-points, bands at 7 k-points, spin-polarised): 13 s on 4 vCPUs (AMD EPYC).", "The learned potential PET-MAD, first guess at the structure, which DFT may not use (8 atoms): 11 s on 4 vCPUs (AMD EPYC).", "r²SCAN single point, 2 runs (8 atoms): 5 s (5×5×5 k-mesh, spin-polarised) and 5 s (432 k-points) on 4 vCPUs (AMD EPYC).", "r²SCAN relaxation (8 atoms, 5×5×5 k-mesh, 6 steps): 6 s on 4 vCPUs (AMD EPYC).", "r²SCAN single point with band energies, 2 runs (8 atoms, 432 k-points): 5 s (bands at 3 k-points) and 8 s (bands at 101 k-points) on 4 vCPUs (AMD EPYC).", "The learned potential PET-OMat, relaxations of the shaken end members, with the choice of their supercell (64 atoms): 29 s on 4 vCPUs (AMD EPYC).", "icet and the learned potential PET-OMat, search for a special quasirandom structure, and its relaxation to start DFT from (64 atoms): 41 s on 4 vCPUs (AMD EPYC).", "r²SCAN+U relaxation (64 atoms, 3×3×3 k-mesh, spin-polarised, 5 steps): 2.4 min on 16 vCPUs (AMD EPYC).", "r²SCAN+U single point (64 atoms, 60 k-points, spin-polarised): 2.3 min on 16 vCPUs (AMD EPYC).", "r²SCAN+U single point with band energies, 2 runs (64 atoms, 60 k-points, spin-polarised): 2.6 min (bands at 7 k-points) and 3.7 min (bands at 36 k-points) on 16 vCPUs (AMD EPYC).", "HSE06 single point (64 atoms, 8 k-points, spin-polarised): 87 s on 32 vCPUs (AMD EPYC).", "Together these used 4.0 vCPU-hours.", "Its runs, timed or not, include those on its pure end members."]}}